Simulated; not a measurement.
{"formula": "Fe2GeO4", "space_group": "I4_1/a", "property": "band gap and magnetic moments under pressure", "method": {"name": "r²SCAN+U (U = 2.5 eV on Fe), from cells of slightly less and more volume with the shape and atoms relaxed, at 0 K", "program": "dft", "known_error": "In our tests of r²SCAN on nine mostly stiff crystals without moments, the gap's dE/d ln V was on average 1.0 eV from the measured one and its dE/dP 7 meV per GPa, though a soft crystal's error per GPa can be many times that, and those tests say nothing of a magnet's slopes."}, "notes": ["The remaining notes are on the crystal's structure and ground state.", "In our tests on oxides, the gap in r²SCAN with a U missed measured ones by 0.5 eV on average, and was about as often too wide as too narrow.", "r²SCAN+U can choose the wrong magnetic order, or give one to a crystal that really has none.", "With a U, an order of the d orbitals can distort a crystal far more than it really does."], "caution": "The crystal's structure or ground state is in some doubt; see the notes after the results.", "values": {"gap_slope_with_pressure_meV_per_GPa": 15.3, "gap_slope_with_log_volume_eV": -2.85, "least_direct_gap_slope_with_log_volume_eV": -2.89, "log_moment_slope_with_log_volume": 0.06, "hydrostatic_bulk_modulus_GPa": 187}, "measured": ["Measured on Fe2GeO4 (Fd-3m): bulk modulus 196 GPa."], "structure": {"origin_choice": 2, "cell": {"a": 5.953, "c": 8.469}, "sites": [["Fe", "8c", 0, 0, 0], ["Ge", "4b", 0, 0.25, 0.625], ["O", "16f", 0.0054, 0.0062, 0.7463]], "relaxed_in": "r²SCAN+U (U = 2.5 eV on Fe)", "starting_structure": "a measured one from the Crystallography Open Database"}, "ground_state": {"method": "r²SCAN+U", "program": "dft", "energy_above_hull_meV_per_atom": 0, "band_gap_eV": 1.65, "magnetic_order": "antiferromagnetic"}, "notes_on_the_results": {"notes": ["With 2% less and more volume (steps of 0.02 in ln V), and the shape and atoms relaxed, in the same magnetic order, the pressure changes by +3.90 and −3.57 GPa, which is a bulk modulus of 187 GPa. Each 1% of volume changes a by 0.33% and c by 0.34%.", "The r²SCAN+U gap changes by +59 meV when squeezed and by −55 meV when stretched, so dE/d ln V is −2.85 eV and dE/dP is 15.3 meV per GPa.", "The least direct gap changes by +59 meV when squeezed and by −56 meV when stretched, so its dE/d ln V is −2.89 eV and its dE/dP is 15.5 meV per GPa.", "The integral of the spin density's size, which is 1.12 μB per atom, changes by −0.12% when squeezed and by +0.12% when stretched, so d ln m/d ln V is 0.06.", "The remaining notes are on the crystal's structure and ground state.", "The crystal's structure is within 0.1 Å of space group Fd-3m.", "The crystal's relaxation began in space group Fd-3m with 14 atoms in the primitive cell, and didn't keep that symmetry.", "Learned potentials relaxed some other structures of this formula and put them higher, and DFT didn't calculate them, so one may still be lower.", "The lowest calculated mixture of competing phases rests on the fitted energy of Fe, with which that metal's compounds are usually off by 0.1 eV for each of its atoms, and seldom by over 0.3. Alloys and other metal-rich compounds of Fe are left out in r²SCAN+U, and one of them might lower the mixture."]}, "run_times": {"this_property": ["r²SCAN+U relaxation in a fixed cell, 7 runs (28 atoms, 150 k-points, spin-polarised): from 40 s (1 step) to 3.1 min (6 steps) on 16 vCPUs (AMD EPYC), summing to 13 min.", "r²SCAN+U single point with band energies, 3 runs (28 atoms, 150 k-points, bands at 54 k-points, spin-polarised): 55 to 73 s each on 16 vCPUs (AMD EPYC), summing to 3.2 min.", "Together these used 4.2 vCPU-hours."]}}